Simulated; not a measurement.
{"formula": "Li3VO4", "space_group": "Pmn2_1", "property": "spin–orbit splittings at the band edges", "method": {"name": "r²SCAN with spin–orbit coupling", "program": "dft", "known_error": "In our tests on 11 semiconductors with no atom heavier than tellurium, r²SCAN's split-off energies were typically 5% under the measured ones (in Carrier and Wei, arXiv:cond-mat/0403409), while its gaps are usually too narrow, and its spin splittings have had only one test against measurement (Sakano et al., arXiv:1205.3005)."}, "notes": ["The bands, and so the gap, were made self-consistent with spin–orbit coupling, with no atom moved.", "Coordinates of k are in the reciprocal axes of the conventional cell.", "The remaining notes are on the crystal's structure and ground state.", "In a chromate or an alkali metal's vanadate, the gap in r²SCAN can be too wide, as four were by 15 to 23% in our tests."], "values": {"r²SCAN_gap_without_the_coupling_eV": 4.45, "r²SCAN_gap_with_the_coupling_eV": 4.45, "valence_top_at": "zone-boundary point k = (0, 0.5, 0)", "conduction_bottom_at": "zone-boundary point k = (0.5, 0, 0.5)", "valence_spin_splitting_meV": 0, "valence_spin_splitting_coefficient_α_eV_Å": "under 0.05", "conduction_spin_splitting_meV": 0, "conduction_spin_splitting_coefficient_α_eV_Å": "under 0.05"}, "measured": ["Measured: optical gap 3.87 eV (single crystal, UV-visible transmission edge)."], "structure": {"cell": {"a": 6.286, "b": 5.413, "c": 4.923}, "sites": [["Li", "2a", 0, 0.1675, 0], ["Li", "4b", 0.2475, 0.3322, 0.4996], ["V", "2a", 0, 0.8303, 0.4907], ["O", "2a", 0, 0.1313, 0.5988], ["O", "2a", 0, 0.8274, 0.1436], ["O", "4b", 0.2247, 0.6802, 0.6005]], "relaxed_in": "r²SCAN", "starting_structure": "a measured one from the Crystallography Open Database"}, "ground_state": {"method": "r²SCAN", "program": "dft", "energy_above_hull_meV_per_atom": 0, "magnetic_order": "none"}, "notes_on_the_results": {"notes": ["Without the coupling, neither edge is a threefold level that lies clear of the other bands, so no split-off energy is given.", "Spins at the valence edge: the band's two branches lie within 1 meV of each other. Near the zone-boundary point k = (0, 0.5, 0) they have no splitting that is linear in k, or one with a coefficient under 0.05 eV Å.", "Spins at the conduction edge: the band's two branches lie within 1 meV of each other. Near the zone-boundary point k = (0.5, 0, 0.5) they have no splitting that is linear in k, or one with a coefficient under 0.05 eV Å."]}, "run_times": {"this_property": ["r²SCAN+SOC single point with band energies (16 atoms, 72 k-points, with a search for the band edges over many further k-points): 25 s on 16 vCPUs (AMD EPYC)."]}}